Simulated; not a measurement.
{"formula": "Bi2Fe4O9", "space_group": "Pbam", "property": "formation and cohesive energy", "units": {"formation energy": "eV per atom", "cohesive energy": "eV per atom"}, "notes": ["The measured volume is a single paper's, mostly at room temperature, and other papers' can differ from it by 1 or 2%.", "These energies are for 0 K, without zero-point motion, and without spin–orbit coupling unless their method names it.", "The starting structure is a measured one from the Crystallography Open Database, with 30 atoms in the primitive cell.", "The ground states with a U are in r²SCAN+U (U = 2.5 eV on Fe) and PBE+U (U = 3.5 eV on Fe).", "Each ground state has the lowest of a few collinear magnetic orders, which needn't be the real crystal's.", "A method without structure_from relaxed the crystal itself. Its time sums all of its runs on this crystal, with any search of magnetic orders. A method with structure_from starts from that ground state, whose runs its time leaves out, and so does one with relaxed_again_from, which then relaxes the crystal by its own method. Runs on elements and free atoms, which many crystals share, are mostly left out too. Machines differ, so like runs' times can differ severalfold. K-points are counted before symmetry."], "caution": "Some of these results are doubtful; see the notes after them.", "calculated": {"the local density approximation": [{"method": "LDA", "program": "our DFT code", "notes": ["The ground state's runs didn't search the filling of the open d or f shell, so a state of lower energy, perhaps with a gap, may have been missed.", "Its PAW files were made for PBE, and in tests two programs' LDA formation energies typically differed by 0.01 eV per atom, and by 0.02 in oxides."], "values": {"formation energy": -1.426}, "volume_above_measured_percent": -11.4, "magnetic_order": "antiferromagnetic", "vCPU_hours": 26, "longest_run": "Our DFT code, LDA relaxation (30 atoms, 120 k-points, spin-polarised, 18 steps): 11 min on 16 vCPUs (AMD EPYC)"}], "GGAs": [{"method": "BLYP", "program": "our DFT code", "values": {"formation energy": -1.356}, "volume_above_measured_percent": 9.2, "magnetic_order": "antiferromagnetic", "vCPU_hours": 21, "longest_run": "Our DFT code, BLYP single point with band energies (60 atoms, 60 k-points, bands at 43 k-points, spin-polarised): 3.4 min on 16 vCPUs (Intel Xeon)"}, {"method": "PBE", "program": "VASP 6.6.1", "values": {"formation energy": -1.253}, "volume_above_measured_percent": 4.7, "magnetic_order": "antiferromagnetic"}, {"method": "PBE", "program": "our DFT code", "values": {"formation energy": -1.255}, "volume_above_measured_percent": 4.7, "magnetic_order": "antiferromagnetic", "vCPU_hours": 15, "longest_run": "Our DFT code, PBE relaxation (30 atoms, 120 k-points, spin-polarised, 10 steps): 2.3 min on 16 vCPUs (AMD EPYC)"}, {"method": "PBEsol", "program": "our DFT code", "values": {"formation energy": -1.253}, "volume_above_measured_percent": -1.2, "magnetic_order": "antiferromagnetic", "vCPU_hours": 9.8, "longest_run": "Our DFT code, PBEsol relaxation (60 atoms, 60 k-points, spin-polarised, 9 steps): 3.2 min on 16 vCPUs (AMD EPYC)", "notes_on_the_results": {"notes": ["Its formation energy is from rhombohedral Bi (space group R-3m), hcp Fe (space group P6_3/mmc, antiferromagnetic in PBEsol, unlike the real metal; PBEsol puts this form 37 meV per atom lower than bcc Fe) and O₂ molecules."]}}, {"method": "PBEsol", "program": "VASP 6.6.1", "values": {"formation energy": -1.254}, "volume_above_measured_percent": -1.1, "magnetic_order": "antiferromagnetic", "notes_on_the_results": {"notes": ["Its formation energy is from rhombohedral Bi (space group R-3m), hcp Fe (space group P6_3/mmc, antiferromagnetic in PBEsol, unlike the real metal; PBEsol puts this form 36 meV per atom lower than bcc Fe) and O₂ molecules."]}}, {"method": "revPBE", "program": "our DFT code", "values": {"formation energy": -1.154}, "volume_above_measured_percent": 8.2, "magnetic_order": "antiferromagnetic", "vCPU_hours": 16, "longest_run": "Our DFT code, revPBE relaxation (30 atoms, 96 k-points, spin-polarised, 9 steps): 2.9 min on 16 vCPUs (AMD EPYC)"}, {"method": "RPBE", "program": "our DFT code", "values": {"formation energy": -1.16}, "volume_above_measured_percent": 9.4, "magnetic_order": "antiferromagnetic", "vCPU_hours": 16, "longest_run": "Our DFT code, RPBE single point with band energies (60 atoms, 54 k-points, bands at 12 k-points, spin-polarised): 2.3 min on 16 vCPUs (Intel Xeon)"}], "GGAs with dispersion forces": [{"method": "BEEF-vdW", "program": "VASP 6.6.1", "values": {"formation energy": -1.313}, "volume_above_measured_percent": 6.9, "magnetic_order": "antiferromagnetic"}, {"method": "optB88-vdW", "program": "VASP 6.6.1", "values": {"formation energy": -1.454}, "volume_above_measured_percent": 2.1, "magnetic_order": "antiferromagnetic"}, {"method": "PBE+D3", "program": "our DFT code", "caution": "Some of these results are doubtful; see the notes after them.", "values": {"formation energy": -1.296}, "volume_above_measured_percent": 1.4, "magnetic_order": "antiferromagnetic", "vCPU_hours": 25, "longest_run": "Our DFT code, PBE+D3 relaxation (60 atoms, 60 k-points, spin-polarised, 10 steps): 4.9 min on 16 vCPUs (AMD EPYC)"}, {"method": "rev-vdW-DF2", "program": "VASP 6.6.1", "values": {"formation energy": -1.359}, "volume_above_measured_percent": 1.1, "magnetic_order": "antiferromagnetic"}, {"method": "revPBE+D3", "program": "our DFT code", "caution": "Some of these results are doubtful; see the notes after them.", "values": {"formation energy": -1.236}, "volume_above_measured_percent": 1.6, "magnetic_order": "antiferromagnetic", "vCPU_hours": 22, "longest_run": "Our DFT code, revPBE+D3 relaxation (60 atoms, 64 k-points, spin-polarised, 10 steps): 5.3 min on 16 vCPUs (Intel Xeon)"}, {"method": "rVV10", "program": "VASP 6.6.1", "values": {"formation energy": -1.391}, "volume_above_measured_percent": 3.7, "magnetic_order": "antiferromagnetic"}, {"method": "vdW-DF-cx", "program": "VASP 6.6.1", "values": {"formation energy": -1.31}, "volume_above_measured_percent": -0.7, "magnetic_order": "antiferromagnetic"}, {"method": "vdW-DF2", "program": "VASP 6.6.1", "values": {"formation energy": -1.527}, "volume_above_measured_percent": 10.0, "magnetic_order": "antiferromagnetic"}, {"method": "vdW-DF3-opt2", "program": "VASP 6.6.1", "values": {"formation energy": -1.377}, "volume_above_measured_percent": 1.0, "magnetic_order": "antiferromagnetic, undecided"}], "meta-GGAs": [{"method": "LAK", "program": "VASP 6.6.1", "values": {"formation energy": -1.685}, "volume_above_measured_percent": 5.0, "magnetic_order": "antiferromagnetic"}, {"method": "revTPSS", "program": "VASP 6.6.1", "notes": ["In our tests this functional took one or more elements, which it isn't run on, to energies that seem too low by over 0.1 eV per atom. A compound could do the same."], "values": {"formation energy": -1.247}, "volume_above_measured_percent": 1.4, "magnetic_order": "antiferromagnetic"}, {"method": "r²SCAN", "program": "our DFT code", "values": {"formation energy": -1.554, "cohesive energy": 4.81}, "volume_above_measured_percent": 1.6, "magnetic_order": "antiferromagnetic", "vCPU_hours": 6.8, "H100_GPU_hours": 0.0082, "longest_run": "Our DFT code, r²SCAN single point with band energies (60 atoms, 54 k-points, bands at 40 k-points, spin-polarised): 4.8 min on 16 vCPUs (Intel Xeon)"}, {"method": "r²SCAN", "program": "VASP 6.6.1", "values": {"formation energy": -1.562, "cohesive energy": 4.79}, "volume_above_measured_percent": 1.7, "magnetic_order": "antiferromagnetic"}, {"method": "r²SCAN+D3", "program": "our DFT code", "caution": "Some of these results are doubtful; see the notes after them.", "values": {"formation energy": -1.578}, "volume_above_measured_percent": 0.3, "magnetic_order": "antiferromagnetic", "vCPU_hours": 7.4, "longest_run": "Our DFT code, r²SCAN+D3 single point with band energies (60 atoms, 75 k-points, bands at 40 k-points, spin-polarised): 2.5 min on 16 vCPUs (AMD EPYC)"}, {"method": "r²SCAN+D4", "program": "our DFT code", "values": {"formation energy": -1.595}, "volume_above_measured_percent": 0.4, "magnetic_order": "antiferromagnetic", "vCPU_hours": 5.9, "longest_run": "Our DFT code, r²SCAN+D4 single point with band energies (60 atoms, 75 k-points, bands at 40 k-points, spin-polarised): 2.4 min on 16 vCPUs (AMD EPYC)"}, {"method": "r²SCAN+rVV10", "program": "our DFT code", "values": {"formation energy": -1.591, "cohesive energy": 4.95}, "volume_above_measured_percent": 0.0, "magnetic_order": "antiferromagnetic", "vCPU_hours": 8.0, "longest_run": "Our DFT code, r²SCAN+rVV10 single point with band energies (60 atoms, 75 k-points, bands at 40 k-points, spin-polarised): 3.8 min on 16 vCPUs (AMD EPYC)"}, {"method": "r²SCAN+rVV10, corrected for spin–orbit coupling", "program": "our DFT code", "structure_from": "r²SCAN+rVV10", "spin_orbit_shift_from": {"formation energy": "r²SCAN+rVV10+SOC in our DFT code"}, "values": {"formation energy": -1.536}, "vCPU_hours": 7.5, "longest_run": "Our DFT code, r²SCAN+rVV10+SOC single point with band energies (60 atoms, 8 k-points, bands at 11 k-points): 28 min on 16 vCPUs (AMD EPYC)"}, {"method": "r²SCAN, corrected for spin–orbit coupling", "program": "our DFT code", "structure_from": "r²SCAN", "spin_orbit_shift_from": {"formation energy": "r²SCAN+SOC in our DFT code"}, "values": {"formation energy": -1.498}, "vCPU_hours": 8.2, "longest_run": "Our DFT code, r²SCAN+SOC single point with band energies (60 atoms, 8 k-points, bands at 11 k-points): 31 min on 16 vCPUs (Intel Xeon)"}], "functionals with a Hubbard U": [{"method": "PBE+U", "program": "our DFT code", "is_fitted_to_such_measurements": true, "notes": ["The reference energies of O₂, F₂, Cl₂ and each metal with a U, and most values of U, were fitted to measured formation enthalpies, which may have included this crystal's."], "values": {"formation energy": -1.618}, "volume_above_measured_percent": 6.9, "magnetic_order": "antiferromagnetic", "vCPU_hours": 4.3, "longest_run": "Our DFT code, PBE+U single point with band energies (60 atoms, 54 k-points, bands at 40 k-points, spin-polarised): 4.2 min on 16 vCPUs (Intel Xeon)"}, {"method": "r²SCAN+U", "program": "our DFT code", "is_fitted_to_such_measurements": true, "notes": ["The reference energies of O₂, F₂, Cl₂ and each metal with a U, and most values of U, were fitted to measured formation enthalpies, which may have included this crystal's."], "values": {"formation energy": -1.592}, "volume_above_measured_percent": 2.6, "magnetic_order": "antiferromagnetic", "vCPU_hours": 4.9, "longest_run": "Our DFT code, r²SCAN+U single point with band energies (60 atoms, 54 k-points, bands at 40 k-points, spin-polarised): 5.0 min on 16 vCPUs (Intel Xeon)"}, {"method": "r²SCAN+U, corrected for spin–orbit coupling", "program": "our DFT code", "structure_from": "r²SCAN+U", "spin_orbit_shift_from": {"formation energy": "r²SCAN+U+SOC in our DFT code"}, "is_fitted_to_such_measurements": true, "notes": ["The reference energies of O₂, F₂, Cl₂ and each metal with a U, and most values of U, were fitted to measured formation enthalpies, which may have included this crystal's."], "values": {"formation energy": -1.536}, "vCPU_hours": 6.5, "longest_run": "Our DFT code, r²SCAN+U+SOC single point with band energies (60 atoms, 8 k-points, bands at 10 k-points): 12 min on 32 vCPUs (AMD EPYC)"}], "hybrid functionals": [{"method": "B3LYP", "program": "our DFT code", "values": {"formation energy": -1.622}, "volume_above_measured_percent": 6.1, "magnetic_order": "antiferromagnetic", "vCPU_hours": 15, "H100_GPU_hours": 0.0082, "longest_run": "Our DFT code, B3LYP single point (60 atoms, 4 k-points, spin-polarised): 4.7 min on 32 vCPUs (AMD EPYC)"}, {"method": "HSE06", "program": "our DFT code", "values": {"formation energy": -1.561}, "volume_above_measured_percent": 2.6, "magnetic_order": "antiferromagnetic", "vCPU_hours": 12, "H100_GPU_hours": 0.012, "longest_run": "Our DFT code, HSE06 single point (60 atoms, 4 k-points, spin-polarised): 5.2 min on 32 vCPUs (AMD EPYC)"}, {"method": "HSE06+D3", "program": "our DFT code", "caution": "Some of these results are doubtful; see the notes after them.", "values": {"formation energy": -1.593}, "volume_above_measured_percent": -0.6, "magnetic_order": "antiferromagnetic", "vCPU_hours": 19, "longest_run": "Our DFT code, HSE06+D3 single point (60 atoms, 4 k-points, spin-polarised): 10 min on 32 vCPUs (AMD EPYC)"}, {"method": "HSEsol", "program": "our DFT code", "values": {"formation energy": -1.591}, "volume_above_measured_percent": -0.7, "magnetic_order": "antiferromagnetic", "vCPU_hours": 39, "H100_GPU_hours": 0.0082, "longest_run": "Our DFT code, HSEsol relaxation (60 atoms, 4 k-points, spin-polarised, 8 steps): 25 min on 32 vCPUs (AMD EPYC)"}, {"method": "PBE0", "program": "our DFT code", "values": {"formation energy": -1.572}, "volume_above_measured_percent": 2.4, "magnetic_order": "antiferromagnetic", "vCPU_hours": 19, "H100_GPU_hours": 0.0082, "longest_run": "Our DFT code, PBE0 single point (60 atoms, 4 k-points, spin-polarised): 11 min on 32 vCPUs (Intel Xeon)"}, {"method": "r²SCAN0", "program": "our DFT code", "values": {"formation energy": -1.777}, "volume_above_measured_percent": 0.5, "magnetic_order": "antiferromagnetic", "vCPU_hours": 16, "H100_GPU_hours": 0.0082, "longest_run": "Our DFT code, r²SCAN0 single point (60 atoms, 4 k-points, spin-polarised): 5.3 min on 32 vCPUs (AMD EPYC)"}, {"method": "r²SCANh", "program": "our DFT code", "values": {"formation energy": -1.641}, "volume_above_measured_percent": 1.2, "magnetic_order": "antiferromagnetic", "vCPU_hours": 14, "H100_GPU_hours": 0.0082, "longest_run": "Our DFT code, r²SCANh single point (60 atoms, 4 k-points, spin-polarised): 5.4 min on 32 vCPUs (AMD EPYC)"}, {"method": "HSE06, corrected for spin–orbit coupling", "program": "our DFT code", "structure_from": "HSE06", "spin_orbit_shift_from": {"formation energy": "r²SCAN+SOC in our DFT code"}, "values": {"formation energy": -1.505}, "H100_GPU_hours": 0.0091, "longest_run": "Our DFT code, r²SCAN+SOC single point with band energies (60 atoms, 8 k-points, bands at 12 k-points): 33 s on one H100 GPU"}]}, "without_a_value": [{"methods": ["SCAN in VASP"], "why": "Our set-up doesn't run it."}, {"methods": ["AM05 in VASP"], "why": "It ran, and gave no value of this that we count. Its report says: Elemental O couldn't be calculated in AM05, so there is no formation energy."}, {"methods": ["optB86b-vdW in VASP"], "why": "It ran, and gave no value of this that we count. Its report says: Elemental Fe couldn't be calculated in optB86b-vdW, so there is no formation energy."}, {"methods": ["r²SCAN in ABINIT"], "why": "It gave no result. Our own script stopped ABINIT's run of band energies, because its log had been silent for 30 minutes. But ABINIT logs only the first k-point of such a run, so it was probably still working. That is listed as an error, though the stop was ours."}, {"methods": ["r²SCAN-L in VASP"], "why": "Our set-up doesn't run it."}, {"methods": ["OFR2 in VASP"], "why": "Our set-up doesn't run it."}], "notes_on_the_results": {"notes_on_several_methods": [{"methods": ["PBE+D3", "revPBE+D3", "r²SCAN+D3", "HSE06+D3"], "note": "D3's coefficients change steeply with this crystal's size, which may have given it a false cell, energy, modulus or magnetic order."}]}}